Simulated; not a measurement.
{"formula": "TaAu2Zn", "space_group": "P4/mmm", "property": "electric field gradients and quadrupole couplings", "method": {"name": "r²SCAN", "program": "dft", "known_error": "These runs use's own PAW data, which differ from the ground state's."}, "notes": ["The gradients are for atoms at rest. Vzz is the tensor's principal value of largest size. A coupling is the size of eQVzz/h, for the isotope's tabulated quadrupole moment Q (Stone, IAEA, INDC(NDS)-0833, 2021).", "Spin–orbit coupling is left out, which can move the gradients at and beside Ta and Au. In our tests it moved some heavy elements' by next to nothing, and Bi's in Bi₂Se₃ by over half."], "caution": "Some of these results are doubtful; see the notes after them.", "structure": {"cell": {"a": 2.955, "c": 7.548}, "sites": [["Ta", "1a", 0, 0, 0], ["Au", "2h", 0.5, 0.5, 0.2622], ["Zn", "1b", 0, 0, 0.5]], "relaxed_in": "r²SCAN", "starting_structure": "a calculated one from the Alexandria database"}, "values": {"sites": {"Ta": {"Vzz_1e21_V_per_m2": 14.3, "asymmetry": 0.0, "isotope": "181Ta", "quadrupole_coupling_size_MHz": 1093, "highest_NQR_line_MHz": 234}, "Au": {"Vzz_1e21_V_per_m2": -2.29, "asymmetry": 0.0, "Vzz_axis": "along c", "isotope": "197Au", "quadrupole_coupling_size_MHz": 30.3, "highest_NQR_line_MHz": 15.2}, "Zn": {"Vzz_1e21_V_per_m2": -0.29, "asymmetry": 0.0, "isotope": "67Zn", "quadrupole_coupling_size_MHz": 0.849, "highest_NQR_line_MHz": 0.255}}}, "ground_state": {"method": "r²SCAN", "program": "dft", "energy_above_hull_meV_per_atom": 58, "magnetic_order": "none"}, "notes_on_the_results": {"notes": ["By Löwdin's projections in the DFT code, Au's d orbitals hold 9.64 electrons, and dxy + dx²−y² − (dxz + dyz)/2 − dz² is +0.03, with z along the axis of Vzz. These counts move charge from anions to cations, so they compare only between sites with like neighbours, and to about 0.03 electron. A positive imbalance makes Vzz more positive, but uneven p orbitals, which aren't counted, often outweigh it.", "The gradient at Au is less sure than the known error says. Those of linear gold(I) were 11 to 38% too small, and those of square-planar gold(III) up to 1.9 mm/s off, most of all where the measured one is near zero.", "At Ta and Zn, a coarser mesh of k-points may change the gradient by up to a quarter, or by 0.04 × 10²¹ V/m² where it is small."]}, "run_times": {"this_property": ["r²SCAN single point with electric field gradients (4 atoms, 15,680 k-points): 78 s on 4 vCPUs (Intel Xeon).", "r²SCAN single point with electric field gradients on a coarser k-mesh as a check (4 atoms, 6,174 k-points): 25 s on 4 vCPUs (Intel Xeon).", "r²SCAN single point (4 atoms, 3,072 k-points): 19 s on 4 vCPUs (AMD EPYC).", "Together these used 8.1 vCPU-minutes."]}}